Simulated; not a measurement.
{"formula": "ZrNb3C4", "space_group": "R-3m", "property": "phonon-limited electrical resistivity", "method": {"name": "Harmonic phonons and their coupling to the electrons by linear response in r²SCAN, without spin–orbit coupling, and then the Boltzmann equation, whose result our own script scales to the converged plasma energy", "program": "dft", "known_error": "In our tests it gave 0.35 to 1.6 times the measured resistivities of 37 compounds, and typically 0.85 times."}, "notes": ["The mesh of phonons stands for a supercell 13 Å wide. The electrons' smearing of 0.4 eV, with which the phonons were calculated, can hide a weak charge-density wave. For the sums over the Fermi surface, the phonons and their coupling were interpolated onto a much denser mesh.", "The resistivity that is given without an axis is the inverse of the conductivity's mean over directions, the mean free path is a mean too, and the plasma energy a root mean square.", "The wire is a square one along the best of three directions at right angles, whose walls scatter every electron diffusely. Wires in other directions may differ: in our two tests on cubic metals, they gave up to 7% more in NiAl, and about twice as much in ReO₃.", "In our tests on 20 superconductors, λ in r²SCAN was typically 1.5 times the value inferred from experiment."], "caution": "Some of these results are doubtful; see the notes after them.", "structure": {"cell": {"a": 3.205, "c": 31.448}, "sites": [["Zr", "3a", 0, 0, 0], ["Nb", "3b", 0, 0, 0.5], ["Nb", "6c", 0, 0, 0.2482], ["C", "6c", 0, 0, 0.1259], ["C", "6c", 0, 0, 0.3778]], "relaxed_in": "r²SCAN", "starting_structure": "a calculated one from the Materials Project"}, "values": {"resistivity_300K_microohm_cm": 35, "resistivity_by_axis_300K_microohm_cm": {"a": 35, "c": 35}, "resistivity_rise_300K_percent_per_K": 0.41, "resistivity_77K_microohm_cm": 4.2, "resistivity_of_8nm_wire_along_best_of_three_axes_300K_microohm_cm": 49, "current_weighted_mean_free_path_300K_nm": 3.4, "drude_lifetime_300K_fs": 4.5, "electronic_thermal_conductivity_by_wiedemann_franz_300K_W_per_m_K": 21, "plasma_energy_eV": 5.6, "plasma_energy_by_axis_eV": {"a": 5.7, "c": 5.4}, "root_mean_square_fermi_speed_1e6_m_per_s": 0.65, "states_of_both_spins_at_fermi_level_per_eV_per_atom": 0.33, "electron_phonon_coupling_lambda": 0.9, "transport_electron_phonon_coupling": 1.1, "phonon_energy_below_which_half_of_the_transport_coupling_lies_meV": 20, "phonon_energy_below_which_half_of_the_resistivity_at_77K_lies_meV": 17}, "ground_state": {"method": "r²SCAN", "program": "dft", "energy_above_hull_meV_per_atom": 9, "magnetic_order": "none"}, "notes_on_the_results": {"notes": ["In μΩ cm, the resistivity is 1207 times the transport coupling, λ_tr, over the square of the plasma energy in eV, times 0.86 for how fully 300 K excites the phonons, and times 0.95 for the rest: the current favours the states that scatter least, and the bands change within kT of the Fermi level. The rise with temperature and the value at 77 K are by Ziman's formula, which at 77 K lay 10 to 80% above the full Boltzmann equation in our tests.", "The mean free path isn't scaled to the converged plasma energy, and its convergence with the mesh for the Fermi surface wasn't checked. With an eighth of the points on the mesh for the Fermi surface, the resistivity comes out 1% lower, and the wire's differs by 5%. The full mesh's density of states is within 3% of the converged one. The phonons' own mesh wasn't refined. At q = (0, 0, 1.5) and q = (0.5, 0, 0.5) in the reciprocal axes of the cell that is given, where a distortion would double the primitive cell, the phonons are merely interpolated, so an instability there could be missed."]}, "run_times": {"this_property": ["r²SCAN single point (8 atoms, 98 k-points): 3 s on 4 vCPUs (AMD EPYC 9R45).", "r²SCAN single point (8 atoms, 1,024 k-points): 3 s on one H100 GPU.", "r²SCAN relaxation (8 atoms, 432 k-points, 4 steps): 4 s on 16 vCPUs (AMD EPYC).", "r²SCAN DFPT electron–phonon coupling with its ground state, Boltzmann resistivity and Eliashberg equations (8 atoms, 432 k-points, 16-point q-mesh, 8,192-point fine k- and q-mesh): 20 min on 60 vCPUs (AMD EPYC).", "Together these used 20 vCPU-hours and 3 s of an H100."]}}